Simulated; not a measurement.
{"formula": "BaSrMnO4", "space_group": "I4mm", "property": "lattice thermal conductivity", "of": {"temperature_K": 600}, "method": {"name": "the phonons' Boltzmann equation with three-phonon, four-phonon and isotope scattering but none by spins, and wave-like tunnelling between branches, on forces from r²SCAN+U", "program": "The DFT code, phono3py 4.13 and FourPhonon 1.3, with our own scripts for the force constants", "known_error": "In our test of r²SCAN near 300 K on 7 crystals with such strongly damped phonons, it was typically a factor of 1.4 from the measured value, and mostly too low. None of those was a metal or a magnet, or held hydrogen."}, "notes": ["Ba and Sr are ordered here on sites with like surroundings, over which a real sample may mix them at random. The conductivity is the ordered model's. Scattering by disorder is left out, so the disordered alloy's may be several times lower, above all where it mixes unlike masses.", "The conductivity is a mean over directions, for the perfect lattice as it is at 0 K, whether or not that survives to this temperature.", "The force constants were fitted to the forces in 72 randomly displaced supercells, with Born charges found by perturbation theory with PBEsol+U, on the crystal as relaxed in that, with a U of 3.9 eV on Mn.", "The strongest bonds set the cubic forces' share, which says little of a loosely held atom.", "The carriers' medians are weighted by the heat that each mode carries, and that of the free path needn't be the product of the other two. These medians follow whichever modes still carry the heat, so more scattering can raise them.", "Branches are counted from the lowest at each wavevector.", "The phonons' mesh has 1,690 wavevectors, and a listed mode's share of the heat is that of all its equivalent wavevectors together. The modes nearest Γ also stand for the longer waves that the mesh misses, so their shares, and those of the lowest frequencies, depend on the mesh.", "Tunnelling between branches is in the conductivity, and is left out of the shares of the heat and of the medians.", "An element's sites are numbered in the order in which the structure lists them.", "The heat capacity and the diffusivity too are the vibrations' alone.", "Wavevectors q are in the reciprocal axes of the conventional cell.", "The remaining notes are on the crystal's structure and ground state.", "In our tests on oxides, the gap in r²SCAN with a U missed measured ones by 0.5 eV on average, and was about as often too wide as too narrow.", "r²SCAN+U can choose the wrong magnetic order, or give one to a crystal that really has none."], "caution": "Some of these results are doubtful; see the notes after them.", "structure": {"cell": {"a": 3.863, "c": 12.923}, "sites": [["Ba", "2a", 0, 0, 0], ["Sr", "2a", 0, 0, 0.2868], ["Mn", "2a", 0, 0, 0.6491], ["O", "2a", 0, 0, 0.4978], ["O", "2a", 0, 0, 0.7974], ["O", "4b", 0, 0.5, 0.1526]], "relaxed_in": "r²SCAN+U (U = 1.7 eV on Mn)", "starting_structure": "a calculated one from the Alexandria database"}, "values": {"conductivity_W_per_m_K": 3.3, "conductivity_by_axis_W_per_m_K": {"a": 4.0, "b": 4.0, "c": 2.0}, "isotopically_pure_conductivity_W_per_m_K": 3.3, "conductivity_in_100_nm_grains_W_per_m_K": 2.7, "conductivity_by_axis_within_one_100_nm_grain_W_per_m_K": {"a": 3.3, "b": 3.3, "c": 1.4}, "frequency_below_which_heat_is_carried_in_100_nm_grains_cm-1": {"50%": 84, "90%": 349}, "percent_of_heat_by_the_lowest_three_branches_in_100_nm_grains": 69, "lattice_thermal_diffusivity_mm2_per_s": 1.2, "isochoric_heat_capacity_MJ_per_m3_K": 2.86, "heat_carriers": {"median_free_path_nm": 17, "median_speed_km_per_s": 3.0, "median_lifetime_ps": 4.4, "percent_of_heat_capacity_that_carries_half_the_heat": 0.98}, "frequency_below_which_heat_is_carried_cm-1": {"50%": 66, "90%": 302}, "percent_of_heat_by_frequency_cm-1": {"0 to 50": 35, "50 to 100": 36, "100 to 150": 11, "150 to 200": 3, "200 to 250": 2, "250 to 300": 3, "300 to 350": 2, "350 to 400": 4, "over 400": 4}, "percent_of_heat_by_branch": {"1": 29, "2": 25, "3": 22, "4": 2, "5": 3, "6": 2, "7 to 21": 17}, "modes_that_carry_the_most_heat": [{"branch": 1, "at": "q = (1/13, 0, 0)", "equivalent_wavevectors": 4, "frequency_cm-1": 20, "speed_km_per_s": 3.0, "lifetime_ps": 53, "percent_of_heat": 3.5}, {"branch": 3, "at": "q = (1/13, 0, 1/5)", "equivalent_wavevectors": 8, "frequency_cm-1": 48, "speed_km_per_s": 5.7, "lifetime_ps": 9.1, "percent_of_heat": 3.3}, {"branch": 2, "at": "q = (1/13, 0, 1/5)", "equivalent_wavevectors": 8, "frequency_cm-1": 31, "speed_km_per_s": 3.7, "lifetime_ps": 19, "percent_of_heat": 2.9}, {"branch": 3, "at": "q = (1/13, 0, 0)", "equivalent_wavevectors": 4, "frequency_cm-1": 41, "speed_km_per_s": 6.1, "lifetime_ps": 10, "percent_of_heat": 2.7}, {"branch": 2, "at": "q = (1/13, 0, 0)", "equivalent_wavevectors": 4, "frequency_cm-1": 27, "speed_km_per_s": 3.9, "lifetime_ps": 24, "percent_of_heat": 2.6}, {"branch": 1, "at": "q = (0, 0, 1/5)", "equivalent_wavevectors": 2, "frequency_cm-1": 15, "speed_km_per_s": 2.9, "lifetime_ps": 99, "percent_of_heat": 2.0}, {"branch": 2, "at": "q = (0, 0, 1/5)", "equivalent_wavevectors": 2, "frequency_cm-1": 15, "speed_km_per_s": 2.9, "lifetime_ps": 99, "percent_of_heat": 2.0}, {"branch": 3, "at": "q = (1/13, 1/13, 1/5)", "equivalent_wavevectors": 8, "frequency_cm-1": 64, "speed_km_per_s": 5.7, "lifetime_ps": 5.9, "percent_of_heat": 1.9}], "heat_capacity_weighted_anharmonic_linewidth_percent_of_frequency": 5.1, "cubic_forces_at_classical_thermal_displacements_percent_of_harmonic": 20, "four_phonon_percent_of_heat_carrying_phonons_scattering": 9, "tunnelling_percent_of_conductivity": 12}, "ground_state": {"method": "r²SCAN+U", "program": "dft", "energy_above_hull_meV_per_atom": 42, "magnetic_order": "antiferromagnetic"}, "notes_on_the_results": {"notes": ["The forces are those of the antiferromagnetic state that was calculated, at 0 K. Its spins then have less symmetry than the crystal, so the fit averages the force constants over their domains, and misses the harmonic forces by 1.6%. Heat that the spins carry is left out, and so is their scattering of phonons. That scattering would lower the lattice's part, above all where the spins are disordered. In our test at 300 K, MnF₂, MnO and MnTe, and NiO and Fe₂O₃ with a U, came out at 0.7 to 1.4 times their measured conductivities, but Cr₂O₃ at 3.4 times.", "The conductivity would be 10% higher without four-phonon scattering, and 2% lower in the relaxation-time approximation.", "Our own correction for the longest sound waves, which phono3py's mesh samples poorly, gives 10% of the conductivity.", "The grains' walls are taken to scatter every phonon. The conductivity in grains includes 0.42 W/(m K) of tunnelling, which was calculated again with the walls' scattering added to the modes' widths. The values by axis within one grain include tunnelling.", "Tunnelling isn't calculated again for the mean values without four-phonon scattering and with one isotope of each element, but is held at 0.42 W/(m K).", "By the fitted force constants, the lowest optical mode at Γ is 117 cm⁻¹, moving the atoms mostly perpendicular to c, with 54% of its kinetic energy on Sr and 44% on Ba; and the lowest mode of the waves that double the cell, at the zone-boundary point q = (0, 0, 1), is 56 cm⁻¹, moving the atoms mostly perpendicular to c, with 47% of its kinetic energy on Ba, 19% on O (10% on O3), 17% on Mn and 17% on Sr. A mode can be low because its atoms are heavy, so these shares needn't show which atom is held most loosely.", "At 600 K its phonons are strongly damped. Heat then also shifts their frequencies, which is left out, and can change the value by a third or more.", "A separate calculation of its harmonic spectrum, by frozen waves, found no imaginary mode at its own wavevectors."]}, "run_times": {"this_property": ["Drawing of randomly displaced supercells: 2 s on 4 vCPUs (AMD EPYC).", "r²SCAN+U single point, 76 runs (spin-polarised): from 15 s (42 atoms, 12 k-points) to 1.9 min (70 atoms, 16 k-points) on 16 vCPUs (Intel Xeon), summing to 58 min.", "PBEsol+U single point, 3 runs (14 atoms, spin-polarised): from 20 s (75 k-points) to 56 s (256 k-points) on 4 vCPUs (Intel Xeon), summing to 1.9 min.", "PBEsol+U relaxation (14 atoms, 120 k-points, spin-polarised, 6 steps): 16 s on 16 vCPUs (Intel Xeon).", "PBEsol+U single point with band energies (14 atoms, 200 k-points, bands at 133 k-points, spin-polarised): 50 s on 16 vCPUs (Intel Xeon).", "PBEsol+U single point with band energies (14 atoms, 200 k-points, bands at 8 k-points, spin-polarised): 36 s on 4 vCPUs (Intel Xeon).", "PBEsol+U DFPT permittivity and Born charges with their ground state (14 atoms, 200 k-points, 540-point k-mesh for the density and further k-points of its own for the field's response, spin-polarised): 6.4 min on 16 vCPUs (Intel Xeon).", "phono3py and FourPhonon, phonon Boltzmann transport with three-phonon scattering and randomly sampled four-phonon processes, after a fit of force constants to given forces (7 atoms, 1,690 three-phonon q-points): 5.1 min on 16 vCPUs (Intel Xeon).", "Together these used 19 vCPU-hours."]}}